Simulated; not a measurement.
{"formula": "BaZrO3", "space_group": "Pm-3m", "property": "spin–orbit splittings at the band edges", "method": {"name": "r²SCAN with spin–orbit coupling", "program": "dft", "known_error": "In our tests on 11 semiconductors with no atom heavier than tellurium, r²SCAN's split-off energies were typically 5% under the measured ones (in Carrier and Wei, arXiv:cond-mat/0403409), while its gaps are usually too narrow, and its spin splittings have had only one test against measurement (Sakano et al., arXiv:1205.3005)."}, "notes": ["The bands, and so the gap, were made self-consistent with spin–orbit coupling, with no atom moved.", "The crystal has an inversion, which with time reversal keeps every level twofold, so no band's spins are split.", "The remaining notes are on the crystal's structure and ground state.", "The gap in r²SCAN is typically 20 to 30% too narrow, by our tests."], "values": {"r²SCAN_gap_without_the_coupling_eV": 3.73, "r²SCAN_gap_with_the_coupling_eV": 3.7, "valence_top_at": "R", "conduction_bottom_at": "Γ", "valence_split_off_energy_eV": 0.017, "valence_spin_splitting_meV": 0, "valence_spin_splitting_coefficient_α_eV_Å": 0, "conduction_split_off_energy_eV": 0.083, "conduction_spin_splitting_meV": 0, "conduction_spin_splitting_coefficient_α_eV_Å": 0}, "measured": ["Measured: band gap 5.3 eV (cubic perovskite).", "Measured: band gap 5.1 eV (powder, UV-vis diffuse reflectance).", "Measured: band gap 4.97 eV (powder, 295 K, diffuse reflectance)."], "structure": {"cell": {"a": 4.205}, "sites": [["Ba", "1a", 0, 0, 0], ["Zr", "1b", 0.5, 0.5, 0.5], ["O", "3c", 0, 0.5, 0.5]], "relaxed_in": "r²SCAN", "starting_structure": "a measured one from the Crystallography Open Database"}, "ground_state": {"method": "r²SCAN", "program": "dft", "energy_above_hull_meV_per_atom": 0, "magnetic_order": "none"}, "notes_on_the_results": {"notes": ["Without the coupling, the valence edge at R is a threefold level. With it, the edge there is fourfold, counting spins, and a twofold level lies 17 meV lower, which is the split-off energy.", "Without the coupling, the conduction edge at Γ is a threefold level. With it, the edge there is fourfold, counting spins, and a twofold level lies 83 meV higher, which is the split-off energy."]}, "run_times": {"this_property": ["r²SCAN+SOC single point with band energies (5 atoms, 128 k-points, with a search for the band edges): 7 s on 16 vCPUs (Intel Xeon)."]}}